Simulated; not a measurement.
{"formula": "Zr5Te8", "space_group": "C2/m", "property": "surface energy and work function", "of": {"face": "(0 0 1)", "terminations": ["Te, with 2 Te at 1.18 Å beneath it as cut", "Te, with 2 Zr at 1.19 Å beneath it as cut"]}, "method": {"name": "r²SCAN+rVV10 on a slab", "program": "dft", "known_error": "In our r²SCAN tests, work functions were 0.2 eV too low on average and up to 0.7 (37 faces of 16 crystals), and five elements' mean surface energies within 21% of measurement; compounds' are untested."}, "notes": ["The surface stress is rough: in our test on one face of a metal, it went from 0.8 to 1.9 N/m with the mesh and the thickness.", "The cut isn't flat, but goes round some atoms.", "The cut breaks 9.2 Zr–Te (2.91 to 2.96 Å) bonds per nm², for the two new faces together.", "The slab's two sides differ, so its energy and stress are their means, and any pair of numbers is in the order of the terminations.", "The slab is bare and stoichiometric. A learned potential (PET-OMat) chose its cut and starting positions, from which r²SCAN+rVV10 relaxed it, with its middle held. A reconstruction may have been missed, and no other thickness was tried.", "The values leave out spin–orbit coupling."], "structure": {"cell": {"a": 13.466, "b": 8.057, "c": 9.659, "beta": 133.83}, "sites": [["Zr", "2a", 0, 0, 0], ["Zr", "4h", 0, 0.2675, 0.5], ["Zr", "4i", 0.2503, 0, 0.0132], ["Te", "4i", 0.0475, 0, 0.3413], ["Te", "4i", 0.4513, 0, 0.6706], ["Te", "8j", 0.2037, 0.2603, 0.1726]], "relaxed_in": "r²SCAN+rVV10", "starting_structure": "a guess, made by putting other elements into another crystal's structure, and relaxing or resizing it with learned potentials", "slab": {"atoms": 26, "thickness_A": 13.9, "surface_cell": {"a": 7.85, "b": 7.85, "gamma": 118.2}}}, "values": {"mean_surface_energy_J_per_m2": 0.79, "work_function_eV": [5.15, 4.41], "mean_tensile_surface_stress_averaged_over_directions_N_per_m": -0.2, "outer_atoms_move_out_from_slab_middle_A": [{"Te": -0.01}, {"Te": 0.45}]}, "ground_state": {"method": "r²SCAN+rVV10", "program": "dft", "energy_above_hull_meV_per_atom": 0, "magnetic_order": "none"}, "notes_on_the_results": {"notes": ["Another cut of this face gives 0.74 J/m², as the mean of its two sides."]}, "run_times": {"this_property": ["The learned potential PET-OMat, first guess at the structure, which DFT may not use (13 atoms): 10 s on 4 vCPUs (AMD EPYC).", "The learned potential PET-OMat, screening and relaxations of candidate slabs, 3 runs (at most 112 atoms): from 90 s (1 face) to 6.2 min (14 faces) on 16 vCPUs (AMD EPYC), summing to 9.8 min.", "r²SCAN+rVV10 relaxation in a fixed cell, 5 runs (cell with vacuum): from 41 s (26 atoms, 25 k-points, 5 steps) to 1.9 min (52 atoms, 15 k-points, 5 steps) on 16 vCPUs (AMD EPYC), summing to 5.0 min.", "r²SCAN+rVV10 single point, 9 runs: from 20 s (13 atoms, 490 k-points) to 94 s (52 atoms, 28 k-points, cell with vacuum) on 16 vCPUs (AMD EPYC), summing to 7.2 min.", "Together these used 5.9 vCPU-hours.", "These runs were for 5 cuts of its faces together."]}}